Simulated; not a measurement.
{"fragment": "CFCOH", "formula": "C2HOF", "face": "Cu(111)", "about": "Part of a network of reactions for the thermal atomic layer deposition of Cu on itself. The slab was cut from the crystal at rev-vdW-DF2's lattice (a = 3.608 Å), and is 6.2 Å thick, with its lowest 50% of atoms held. In rev-vdW-DF2's tests of this slab with Cl, CO and an adatom, a finer k-mesh than the energies' moved an energy of adsorption by up to 0.02 eV (1.4%), a wider cell (where the site was the same) by 0.03 eV (2.2%), and more held layers by 0.04 eV (3.0%), where the percentages are of those energies' mean size.", "method": "Plane-wave PAW DFT. rev-vdW-DF2 made the structures and vibrations, from starts that learned potentials proposed, and r²SCAN+rVV10, optB88-vdW and RPBE are single points on those structures. optB88-vdW is close kin to rev-vdW-DF2, so their agreement shows little, and RPBE has no dispersion, so it binds large fragments too weakly. A star marks what is adsorbed. Each fragment is alone in its cell on a clean face, where a film that grows is crowded and rough. Energies are electronic, with no zero-point energy unless they say so. The slab is Cu64, with its lowest 32 atoms held, in a cell of 0.90 nm² by 22.5 Å, with a dipole correction. Its k-mesh is 2×2 shifted for structures and 4×4 shifted for energies, which are extrapolated from a Gaussian smearing of 0.2 eV. Each energy had a search for lower electronic states. rev-vdW-DF2's also tested for a magnet, and the other methods have spin only where it found one. Free molecules and solids were relaxed in rev-vdW-DF2 too, in cells and meshes of their own, and each method has one cutoff for them and the slab. Atoms count as bonded within 1.22 times the sum of their covalent radii plus 0.1 Å, and hollows of different stacking aren't told apart. Wavenumbers are with the slab held still, so by the reduced mass the stretch of a bond to one of its atoms is too low, by up to about half where that atom is much the lighter.", "search": "The learned potential PET-MAD relaxed 112 starts, which were made by docking it at random sites. It then tried 64 changes to the lowest. Another learned potential relaxed 144 more starts. DFT relaxed 2 of the proposed structures.", "known_errors": ["Against 9 binding energies of H, O and small molecules on Ru, Rh and Ir, derived from measurements, the mean absolute error was 0.33 eV (29% of the mean size) in rev-vdW-DF2, 0.49 (43%) in r²SCAN+rVV10, 0.33 (29%) in optB88-vdW and 0.29 (25%) in RPBE. In rev-vdW-DF2, all of them were too strong. RPBE's error is mostly that of NH₃ and two alkanes, which it binds too weakly or not at all. In rev-vdW-DF2, 7 differences between them of over 0.2 eV (0.61 on average) were 25% off, and 100% had the right sign. So rev-vdW-DF2 missed our pass mark (0.2 eV and 25%, with differences under 50% off and 85% right in sign). Trends between faces are barely tested. No measured case had a halogen, a precursor or a large ligand, or was on Mo or a compound.", "A random 75 early fragments were searched again, about three times as hard and from another seed. In rev-vdW-DF2 that found a state over 0.1 eV lower (3% of a mean formation energy) in 6 of them, by at most 0.8 eV. The larger ones among them had had about 50 to 65 starts on PET-MAD, where later ones have 112."], "adsorption_energy_eV": {"reaction": "CFCOH(g) → CFCOH*", "rev-vdW-DF2": -2.68, "r²SCAN+rVV10": -3.2, "optB88-vdW": -2.62, "RPBE": -1.83, "range": "1.37 eV, 53% of their mean size (0.58 eV without RPBE)", "signs": "agree"}, "formation_energy_eV": {"reaction": "H2O(g) + 2 CH4(g) + HF(g) → CFCOH* + 5 H2(g)", "rev-vdW-DF2": 4.46, "r²SCAN+rVV10": 4.56, "optB88-vdW": 4.44, "RPBE": 5.54, "range": "1.10 eV, 23% of their mean size (0.12 eV without RPBE)", "signs": "agree"}, "desorption": {"about": "Whole, by detailed balance with an ideal gas, assuming that every collision sticks with no barrier, on 15 sites a nm². It may react sooner. The adsorbate's atoms vibrate harmonically on a rigid slab, with imaginary modes and those under 50 cm⁻¹ raised to that, which understates the entropy of what is loosely bound.", "°C": [200, 300, 400], "rev-vdW-DF2_zero_point_change_on_adsorbing_eV": 0.05, "free_energy_of_adsorption_at_10_Pa_eV": {"rev-vdW-DF2": [-1.3, -1.02, -0.74], "r²SCAN+rVV10": [-1.82, -1.54, -1.26], "optB88-vdW": [-1.24, -0.96, -0.68], "RPBE": [-0.45, -0.17, 0.11]}, "log10_rate_constant_per_s": {"rev-vdW-DF2": [-9.9, -5.0, -1.6], "r²SCAN+rVV10": [-15.4, -9.6, -5.5], "optB88-vdW": [-9.2, -4.5, -1.2], "RPBE": [-0.8, 2.5, 4.7], "range": [14.6, 12.1, 10.2], "range_without_RPBE": [6.2, 5.1, 4.3]}}, "in_rev-vdW-DF2": {"bonded": "C to 3 Cu (×2)", "bonds_to_the_slab_Å": {"C3–Cu(s)": [2.02, 2.16, 2.21], "C4–Cu(s)": [2.02, 2.09, 2.13]}, "own_bonds_Å": {"O1–H2": 0.98, "O1–C3": 1.36, "C3–C4": 1.4, "C4–F5": 1.4}, "bader_charge_e": -0.76, "bader_charges_e": {"O1": -1.06, "H2": 0.57, "C3": 0.25, "C4": 0.1, "F5": -0.63}, "work_function_eV": {"clean": 5.02, "with_it": 4.89}, "d_band_centre_of_the_bonded_atoms_when_clean_eV": -2.44, "largest_move_of_a_slab_atom_Å": 0.2, "wavenumbers_cm-1": "67 89 136 185 244 290 369 466 579 728 909 1031 1285 1297 3493", "structure_Å": "O1 0.00 0.00 2.76; H2 0.63 0.30 3.45; C3 0.54 0.30 1.54; C4 1.78 0.94 1.46; F5 2.33 1.24 2.71; Cu(s) 1.92 -0.61 0.07; Cu(s) 0.46 1.89 0.08; Cu(s) -0.65 -0.43 0.08; Cu(s) 3.03 1.71 0.06"}, "run_times": ["a search for a fragment's poses with the learned potential PET-MAD (69 atoms): 350 s on 16 vCPUs (AMD EPYC).", "relaxations with a learned potential, and not DFT (69 atoms): 17 s on one shared H100.", "rev-vdW-DF2 relaxation of a slab, 3 runs (64 to 69 atoms): 33 to 374 s each on 16 vCPUs (AMD EPYC, Intel Xeon).", "rev-vdW-DF2 single point on a slab, with a search for lower electronic states, 3 runs (64 to 69 atoms): 61 to 655 s each on 16 vCPUs (AMD EPYC, Intel Xeon).", "r²SCAN+rVV10 single point on a slab, with a search for lower electronic states, 2 runs (64 to 69 atoms): 156 to 255 s each on 16 vCPUs (AMD EPYC).", "optB88-vdW single point on a slab, with a search for lower electronic states, 2 runs (64 to 69 atoms): 51 to 230 s each on 16 vCPUs (AMD EPYC, Intel Xeon).", "RPBE single point on a slab, with a search for lower electronic states, 2 runs (64 to 69 atoms): 42 to 60 s each on 16 vCPUs (AMD EPYC).", "rev-vdW-DF2 force constants of an adsorbate by finite differences in the DFT code (69 atoms): 1,234 s on 16 vCPUs (Intel Xeon)."]}